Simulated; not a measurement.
{"material": "AgTaO₃/K₀.₅Ag₀.₅NbO₃ on K₀.₅Ag₀.₅NbO₃(001)", "family": "junctions of perovskite oxides", "design": {"substrate": "K0.5Ag0.5NbO3", "face": "001", "first": "AgTaO3", "second": "K0.5Ag0.5NbO3"}, "junction": "AgTaO₃/K₀.₅Ag₀.₅NbO₃ on K₀.₅Ag₀.₅NbO₃(001)", "structure": "perovskite", "substrate": "K₀.₅Ag₀.₅NbO₃", "face": "(001)", "method": {"program": "dft", "version": "0.2.0 for most permittivities and relaxations of superlattices", "settings": "PAW at 520 eV. Each layer is relaxed in r²SCAN as a strained bulk crystal. Its band edges are those of a dielectric-dependent hybrid, which is PBE0 with its share of exact exchange set once to the inverse of the layer's electronic permittivity in r²SCAN. r²SCAN adds the shifts from a finer k-mesh and from spin–orbit coupling. The potentials at the atoms of an r²SCAN superlattice line up the two layers, whose middles are held while the interfaces relax, and the barriers are the mean of its two interfaces'."}, "check_against_measurements": {"summary": "The barrier for holes was compared with five measured junctions (Schafranek et al., 2011; Treske et al., 2015; Baniecki et al., 2017; Kim et al., 2019; Hoffmann et al., 2026), which are too few for a verdict. Two of the five are photoemission values that their authors think 0.3 and 0.4 eV too small, and two more junctions were left out since laboratories disagree. Its mean error was 0.58 eV in a value, more than the measured values' mean size of 0.34 eV, and 0.43 eV in a change between two junctions, which beats predicting no change (0.73 eV) only through one of the five. Two barriers calculated as 1.1 eV were measured as 0.16 and 0.30 eV, and one calculated as −0.54 eV as 0.15 eV. HSE06, which hadn't been chosen beforehand, did better on the same five, with 0.37 eV in a value and 0.16 eV in a change. The barrier for electrons did worse than predicting no change, with a mean error of 1.2 eV on six junctions, whose values were derived from valence offsets and gaps, or from tunnelling fits that their authors call underestimates (Kim et al., 2017 and 2019; Cho et al., 2021). Alloys and the gaps are unchecked.", "properties": {"barrier for holes": {"bar": "missed, with too few cases, an error in a change of 0.43 eV, against a bar of 0.35 and 0.73 for predicting no change, and an error in a value of 0.58 eV, against a bar of 0.17", "least_change_taken_as_resolved": "0.75 eV"}}, "failed": {"barrier for electrons": "an error in a change of 0.83 eV, against a bar of 0.13 and 0.27 for predicting no change"}}, "warnings": "An alloy is one small ordered cell, the interfaces are undoped, and the atoms don't vibrate. Whether a layer could be grown, or would relax its strain, separate or take another structure, is untested. Each bulk layer keeps a centre of inversion, so a ferroelectric is calculated unpolarised. The superlattice's free planes can polarise. In five junctions with a titanate, barring their moves in the plane changed the r²SCAN line-up by up to 0.05 eV. Relaxed in the DFT code's r²SCAN, eleven alloys' lattice constants lay from 0.1% below to 0.8% above the interpolated ones, so an alloy's strains can be out by that much. Two B cations in equal amounts are in rock-salt order, whose gap may be far from a random alloy's. The layers share an AO plane at one interface and a BO₂ plane at the other, and the barriers are the mean of the two. Those planes leave no charge even where the cations' valences differ, so any electron gas is left out.", "definitions": "The barrier for electrons is the second layer's conduction edge less the first's, and that for holes is the first's valence edge less the second's. Of the four methods, the last is the result, and the only one that the check against measurements speaks of. The substrate only sets the lattice in the plane. Strain is positive under tension, against a lattice that in an alloy is interpolated linearly between calculated ones.", "barriers_from_the_first_layer_into_the_second_eV": {"r²SCAN": {"electrons": -0.625, "holes": 0.197}, "HSE06": {"electrons": -0.724, "holes": 0.085}, "dielectric-dependent hybrid": {"electrons": -0.725, "holes": 0.085}, "that hybrid with spin–orbit coupling": {"electrons": -0.72, "holes": 0.174}}, "calculated_alignment": "staggered (type II)", "layers": [{"material": "AgTaO₃", "is_an_ordered_model_of_an_alloy": false, "strains_along_the_cell_vectors_in_the_plane_percent": [0.88, 0.88], "principal_strains_in_the_plane_percent": [0.88, 0.88], "strain_along_the_growth_percent": -0.52, "mean_bonds_A": {"Ta–O": 1.995}, "mean_B_O_B_angles_degrees": {"in the plane": 163.8, "across the plane": 160.0}, "electronic_permittivity_r2scan": 5.93, "share_of_exact_exchange": 0.169, "orbitals_of_the_edges_r2scan": {"valence": {"O 2p": 0.445, "Ag 4d": 0.551}, "conduction": {"Ta 5d": 1.0}}, "gap_eV": {"r²SCAN": 2.291, "HSE06": 3.395, "dielectric-dependent hybrid": 3.398, "that hybrid with spin–orbit coupling": 3.277}, "structure_before_relaxing_A": {"symbols": ["O", "O", "O", "O", "O", "O", "O", "O", "O", "O", "O", "O", "Ta", "Ta", "Ta", "Ta", "Ag", "Ag", "Ag", "Ag"], "cell": [[5.603, 0.0, 0.0], [0.0, 5.603, 0.0], [0.0, 0.0, 7.812716]], "positions": [[1.260675, 1.540825, -0.195331], [4.062175, 1.260675, 0.195331], [1.540825, 4.342325, -0.195331], [4.342325, 4.062175, 0.195331], [0.280131, 0.0, 1.953179], [2.521369, 2.8015, 1.953179], [1.540825, 1.260675, 4.101689], [4.342325, 1.540825, 3.711027], [1.260675, 4.062175, 4.101689], [4.062175, 4.342325, 3.711027], [-0.280131, 0.0, 5.859537], [3.081631, 2.8015, 5.859537], [0.0, 0.0, 0.0], [2.8015, 2.8015, 0.0], [0.0, 0.0, 3.906358], [2.8015, 2.8015, 3.906358], [2.8015, 0.0, 1.953179], [0.0, 2.8015, 1.953179], [2.8015, 0.0, 5.859537], [0.0, 2.8015, 5.859537]]}, "structure_after_relaxing_A": {"symbols": ["O", "O", "O", "O", "O", "O", "O", "O", "O", "O", "O", "O", "Ta", "Ta", "Ta", "Ta", "Ag", "Ag", "Ag", "Ag"], "cell": [[5.603, 0.0, 0.0], [0.0, 5.603, 0.0], [0.0, 0.099392, 7.813221]], "positions": [[1.295093, 1.604431, 7.573615], [4.096593, 1.296461, 0.239606], [1.506407, 4.405931, 7.573615], [4.307907, 4.097961, 0.239606], [0.344699, 0.024848, 1.953305], [2.456801, 2.826348, 1.953305], [1.506407, 1.346157, 4.146216], [4.307907, 1.554735, 3.667005], [1.295093, 4.147657, 4.146216], [4.096593, 4.356235, 3.667005], [5.258301, 0.074544, 5.859916], [3.146199, 2.876044, 5.859916], [0.0, -0.0, 0.0], [2.8015, 2.8015, -0.0], [0.0, 0.049696, 3.90661], [2.8015, 2.851196, 3.90661], [2.80902, 0.024848, 1.953305], [-0.00752, 2.826348, 1.953305], [2.79398, 0.074544, 5.859916], [0.00752, 2.876044, 5.859916]]}}, {"material": "K₀.₅Ag₀.₅NbO₃", "is_an_ordered_model_of_an_alloy": true, "strains_along_the_cell_vectors_in_the_plane_percent": [0.0, 0.0], "principal_strains_in_the_plane_percent": [0.0, 0.0], "strain_along_the_growth_percent": 0.51, "mean_bonds_A": {"Nb–O": 1.986}, "mean_B_O_B_angles_degrees": {"in the plane": 175.0, "across the plane": 174.5}, "electronic_permittivity_r2scan": 6.21, "share_of_exact_exchange": 0.161, "orbitals_of_the_edges_r2scan": {"valence": {"O 2p": 0.817, "Ag 4d": 0.181}, "conduction": {"Nb 4d": 1.0}}, "gap_eV": {"r²SCAN": 1.863, "HSE06": 2.756, "dielectric-dependent hybrid": 2.758, "that hybrid with spin–orbit coupling": 2.731}, "structure_before_relaxing_A": {"symbols": ["O", "O", "O", "O", "O", "O", "O", "O", "O", "O", "O", "O", "Nb", "Nb", "Nb", "Nb", "K", "Ag", "K", "Ag"], "cell": [[5.603, 0.0, 0.0], [0.0, 5.603, 0.0], [0.0, 0.0, 7.924]], "positions": [[1.260675, 1.540825, -0.198096], [4.062175, 1.260675, 0.198096], [1.540825, 4.342325, -0.198096], [4.342325, 4.062175, 0.198096], [0.280156, 0.0, 1.981], [2.521344, 2.8015, 1.981], [1.260675, 1.540825, 4.160096], [4.062175, 1.260675, 3.763904], [1.540825, 4.342325, 4.160096], [4.342325, 4.062175, 3.763904], [-0.280156, 0.0, 5.943], [3.081656, 2.8015, 5.943], [0.0, 0.0, 0.0], [2.8015, 2.8015, 0.0], [0.0, 0.0, 3.962], [2.8015, 2.8015, 3.962], [2.8015, 0.0, 1.981], [0.0, 2.8015, 1.981], [2.8015, 0.0, 5.943], [0.0, 2.8015, 5.943]]}, "structure_after_relaxing_A": {"symbols": ["O", "O", "O", "O", "O", "O", "O", "O", "O", "O", "O", "O", "Nb", "Nb", "Nb", "Nb", "K", "Ag", "K", "Ag"], "cell": [[5.603, 0.0, 0.0], [0.0, 5.603, 0.0], [0.0, 0.0, 7.964309]], "positions": [[1.358058, 1.443508, 7.86889], [4.159883, 1.35847, 0.001757], [1.443117, 4.24453, 7.962552], [4.244942, 4.159492, 0.095419], [0.054377, 0.077967, 1.991077], [2.720238, 2.749438, 1.991077], [1.358058, 1.443508, 4.077573], [4.159883, 1.35847, 3.980398], [1.443117, 4.24453, 3.983911], [4.244942, 4.159492, 3.886736], [5.548623, -0.077967, 5.973231], [2.882762, 2.853562, 5.973231], [-0.0, -0.0, -0.0], [2.8015, 2.8015, -0.0], [-0.0, -0.0, 3.982154], [2.8015, 2.8015, 3.982154], [2.805236, -0.004388, 1.991077], [0.003071, 2.797601, 1.991077], [2.797764, 0.004388, 5.973231], [-0.003071, 2.805399, 5.973231]]}}], "superlattice": {"thicknesses_A": {"AgTaO₃": 21.5, "K₀.₅Ag₀.₅NbO₃": 25.9}, "atoms_held": [1, 3, 6, 8, 11, 14, 17, 20, 23, 26, 29, 31, 34, 36, 39, 42, 45, 48, 51, 53, 56, 59, 63, 66, 70, 73, 76, 79, 82, 85, 89, 92, 95, 98, 102, 105, 108, 111, 115, 118], "structure_before_relaxing_A": {"symbols": ["O", "O", "O", "O", "O", "O", "O", "O", "O", "O", "O", "O", "O", "O", "O", "O", "O", "O", "O", "O", "O", "O", "O", "O", "O", "O", "O", "O", "O", "O", "O", "O", "O", "Ta", "Ta", "Ta", "Ta", "Ta", "Ta", "Ta", "Ta", "Ta", "Ta", "Ta", "Ag", "Ag", "Ag", "Ag", "Ag", "Ag", "Ag", "Ag", "Ag", "Ag", "Ag", "O", "O", "O", "O", "O", "O", "O", "O", "O", "O", "O", "O", "O", "O", "O", "O", "O", "O", "O", "O", "O", "O", "O", "O", "O", "O", "O", "O", "O", "O", "O", "O", "O", "O", "O", "O", "O", "O", "O", "Nb", "Nb", "Nb", "Nb", "Nb", "Nb", "Nb", "Nb", "Nb", "Nb", "Nb", "Nb", "Nb", "K", "K", "K", "Ag", "Ag", "Ag", "K", "K", "K", "K", "Ag", "Ag", "Ag"], "cell": [[5.603, 0.0, 0.0], [0.0, 5.603, 0.0], [0.0, 0.273328, 47.370362]], "positions": [[1.295093, 1.778367, 47.130756], [1.295093, 1.604431, 7.573615], [1.295093, 1.703823, 15.386836], [4.096593, 1.395853, 8.052827], [4.096593, 1.495245, 15.866048], [1.506407, 4.579867, 47.130756], [1.506407, 4.405931, 7.573615], [1.506407, 4.505323, 15.386836], [4.307907, 4.197353, 8.052827], [4.307907, 4.296745, 15.866048], [0.344699, 0.024848, 1.953305], [0.344699, 0.12424, 9.766526], [0.344699, 0.223632, 17.579747], [2.456801, 2.826348, 1.953305], [2.456801, 2.92574, 9.766526], [2.456801, 3.025132, 17.579747], [1.506407, 1.346157, 4.146216], [1.506407, 1.445549, 11.959437], [1.506407, 1.544941, 19.772658], [4.307907, 1.554735, 3.667005], [4.307907, 1.654127, 11.480226], [4.307907, 1.753519, 19.293447], [1.295093, 4.147657, 4.146216], [1.295093, 4.247049, 11.959437], [1.295093, 4.346441, 19.772658], [4.096593, 4.356235, 3.667005], [4.096593, 4.455627, 11.480226], [4.096593, 4.555019, 19.293447], [5.258301, 0.074544, 5.859916], [5.258301, 0.173936, 13.673137], [3.146199, 2.876044, 5.859916], [3.146199, 2.975436, 13.673137], [3.146199, 3.074828, 21.486358], [-0.0, 0.0, 0.0], [-0.0, 0.099392, 7.813221], [-0.0, 0.198784, 15.626442], [2.8015, 2.900892, 7.813221], [2.8015, 3.000284, 15.626442], [-0.0, 0.049696, 3.90661], [-0.0, 0.149088, 11.719831], [-0.0, 0.24848, 19.533052], [2.8015, 2.851196, 3.90661], [2.8015, 2.950588, 11.719831], [2.8015, 3.04998, 19.533052], [2.80902, 0.024848, 1.953305], [2.80902, 0.12424, 9.766526], [2.80902, 0.223632, 17.579747], [5.59548, 2.826348, 1.953305], [5.59548, 2.92574, 9.766526], [5.59548, 3.025132, 17.579747], [2.79398, 0.074544, 5.859916], [2.79398, 0.173936, 13.673137], [0.00752, 2.876044, 5.859916], [0.00752, 2.975436, 13.673137], [0.00752, 3.074828, 21.486358], [1.358058, 1.716836, 23.382016], [1.358058, 1.716836, 31.346325], [1.358058, 1.716836, 39.310634], [4.159883, 1.631798, 23.479192], [4.159883, 1.631798, 31.443501], [4.159883, 1.631798, 39.40781], [4.159883, 1.35847, 0.001757], [1.443117, 4.517858, 23.475678], [1.443117, 4.517858, 31.439987], [1.443117, 4.517858, 39.404296], [4.244942, 4.43282, 23.572854], [4.244942, 4.43282, 31.537163], [4.244942, 4.43282, 39.501472], [4.244942, 4.159492, 0.095419], [0.054377, 0.351295, 25.468512], [0.054377, 0.351295, 33.432821], [0.054377, 0.351295, 41.39713], [2.720238, 3.022766, 25.468512], [2.720238, 3.022766, 33.432821], [2.720238, 3.022766, 41.39713], [1.358058, 1.716836, 27.555008], [1.358058, 1.716836, 35.519317], [1.358058, 1.716836, 43.483626], [4.159883, 1.631798, 27.457833], [4.159883, 1.631798, 35.422142], [4.159883, 1.631798, 43.386451], [1.443117, 4.517858, 27.461346], [1.443117, 4.517858, 35.425655], [1.443117, 4.517858, 43.389964], [4.244942, 4.43282, 27.364171], [4.244942, 4.43282, 35.32848], [4.244942, 4.43282, 43.292789], [5.548623, 0.195361, 21.486357], [5.548623, 0.195361, 29.450666], [5.548623, 5.798361, 37.414975], [5.548623, 5.798361, 45.379284], [2.882762, 3.12689, 29.450666], [2.882762, 3.12689, 37.414975], [2.882762, 3.12689, 45.379284], [-0.0, 0.273328, 23.477435], [-0.0, 0.273328, 31.441744], [-0.0, 0.273328, 39.406053], [2.8015, 3.074828, 23.477435], [2.8015, 3.074828, 31.441744], [2.8015, 3.074828, 39.406053], [2.8015, 2.8015, 0.0], [-0.0, 0.273328, 27.459589], [-0.0, 0.273328, 35.423898], [-0.0, 0.273328, 43.388207], [2.8015, 3.074828, 27.459589], [2.8015, 3.074828, 35.423898], [2.8015, 3.074828, 43.388207], [2.805236, 0.26894, 25.468512], [2.805236, 0.26894, 33.432821], [2.805236, 0.26894, 41.39713], [0.003071, 3.070929, 25.468512], [0.003071, 3.070929, 33.432821], [0.003071, 3.070929, 41.39713], [2.797764, 0.277716, 21.486357], [2.797764, 0.277716, 29.450666], [2.797764, 0.277716, 37.414975], [2.797764, 0.277716, 45.379284], [5.599929, 3.078727, 29.450666], [5.599929, 3.078727, 37.414975], [5.599929, 3.078727, 45.379284]]}, "structure_after_relaxing_A": {"symbols": ["O", "O", "O", "O", "O", "O", "O", "O", "O", "O", "O", "O", "O", "O", "O", "O", "O", "O", "O", "O", "O", "O", "O", "O", "O", "O", "O", "O", "O", "O", "O", "O", "O", "Ta", "Ta", "Ta", "Ta", "Ta", "Ta", "Ta", "Ta", "Ta", "Ta", "Ta", "Ag", "Ag", "Ag", "Ag", "Ag", "Ag", "Ag", "Ag", "Ag", "Ag", "Ag", "O", "O", "O", "O", "O", "O", "O", "O", "O", "O", "O", "O", "O", "O", "O", "O", "O", "O", "O", "O", "O", "O", "O", "O", "O", "O", "O", "O", "O", "O", "O", "O", "O", "O", "O", "O", "O", "O", "O", "Nb", "Nb", "Nb", "Nb", "Nb", "Nb", "Nb", "Nb", "Nb", "Nb", "Nb", "Nb", "Nb", "K", "K", "K", "Ag", "Ag", "Ag", "K", "K", "K", "K", "Ag", "Ag", "Ag"], "cell": [[5.603, 0.0, 0.0], [0.0, 5.603, 0.0], [0.0, 0.273328, 47.370362]], "positions": [[1.234673, 1.838682, 47.105907], [1.295093, 1.604431, 7.573615], [1.24998, 1.746011, 15.404896], [4.096593, 1.395853, 8.052827], [4.048713, 1.444675, 15.856302], [1.538716, 4.612824, 47.285157], [1.506407, 4.405931, 7.573615], [1.552521, 4.547635, 15.395733], [4.307907, 4.197353, 8.052827], [4.360769, 4.243786, 15.847852], [0.28704, 0.061115, 1.942748], [0.344699, 0.12424, 9.766526], [0.2949, 0.246608, 17.57476], [2.525492, 2.730506, 1.954601], [2.456801, 2.92574, 9.766526], [2.510935, 3.074136, 17.570595], [1.557432, 1.30739, 4.149501], [1.506407, 1.445549, 11.959437], [1.442165, 1.600249, 19.676601], [4.370758, 1.621646, 3.710154], [4.307907, 1.654127, 11.480226], [4.254988, 1.740353, 19.39211], [1.249864, 4.108543, 4.090614], [1.295093, 4.247049, 11.959437], [1.277614, 4.361897, 19.725496], [4.046554, 4.418318, 3.656406], [4.096593, 4.455627, 11.480226], [4.069135, 4.578144, 19.369044], [5.269493, 0.053736, 5.857054], [5.258301, 0.173936, 13.673137], [3.133193, 2.888948, 5.857283], [3.146199, 2.975436, 13.673137], [3.005078, 3.078213, 21.511954], [0.002662, 0.139653, -0.017784], [0.0, 0.099392, 7.813221], [0.007673, 0.097295, 15.621618], [2.8015, 2.900892, 7.813221], [2.794317, 2.901166, 15.624118], [0.022289, 0.162717, 3.906159], [0.0, 0.149088, 11.719831], [-0.020695, 0.195477, 19.530058], [2.808094, 2.958997, 3.899057], [2.8015, 2.950588, 11.719831], [2.761912, 3.003707, 19.535969], [2.805703, 0.107973, 1.951668], [2.80902, 0.12424, 9.766526], [2.797158, 0.175775, 17.577406], [5.617309, 2.905771, 1.941549], [5.59548, 2.92574, 9.766526], [5.578252, 2.96677, 17.602139], [2.810264, 0.097443, 5.87207], [2.79398, 0.173936, 13.673137], [0.003949, 2.905841, 5.865759], [0.00752, 2.975436, 13.673137], [-0.062733, 3.029602, 21.524512], [1.3829, 1.694428, 23.385949], [1.358058, 1.716836, 31.346325], [1.311007, 1.782567, 39.279137], [4.175465, 1.628616, 23.566179], [4.159883, 1.631798, 31.443501], [4.139261, 1.642833, 39.421765], [4.045851, 1.239561, 0.110562], [1.458274, 4.514164, 23.433363], [1.443117, 4.517858, 31.439987], [1.483089, 4.584367, 39.402815], [4.266814, 4.415959, 23.611718], [4.244942, 4.43282, 31.537163], [4.255316, 4.444826, 39.523279], [4.337967, 4.069587, 0.172527], [0.086536, 0.333977, 25.484896], [0.054377, 0.351295, 33.432821], [0.091697, 0.38218, 41.401033], [2.716719, 3.034358, 25.47791], [2.720238, 3.022766, 33.432821], [2.668469, 3.013026, 41.398112], [1.344565, 1.734229, 27.573971], [1.358058, 1.716836, 35.519317], [1.326549, 1.744433, 43.541383], [4.145793, 1.596062, 27.449665], [4.159883, 1.631798, 35.422142], [4.107129, 1.55502, 43.364266], [1.496956, 4.556156, 27.491425], [1.443117, 4.517858, 35.425655], [1.506841, 4.545996, 43.426636], [4.299989, 4.379886, 27.356656], [4.244942, 4.43282, 35.32848], [4.324861, 4.35468, 43.204592], [5.465691, 0.270631, 21.510078], [5.543412, 0.192736, 29.456136], [5.548623, 5.798361, 37.414975], [5.481203, 5.730565, 45.378749], [2.915859, 3.122898, 29.451782], [2.882762, 3.12689, 37.414975], [3.010881, 3.141769, 45.376957], [-0.126639, 0.25802, 23.501931], [0.0, 0.273328, 31.441744], [0.014887, 0.165963, 39.412914], [2.67108, 3.063166, 23.490733], [2.8015, 3.074828, 31.441744], [2.796835, 2.974227, 39.406074], [2.812709, 2.942025, -0.005682], [-0.124056, 0.259102, 27.458968], [0.0, 0.273328, 35.423898], [-0.006653, 0.407251, 43.394908], [2.661645, 3.081475, 27.474516], [2.8015, 3.074828, 35.423898], [2.827626, 3.200284, 43.385211], [2.744704, 0.264798, 25.478115], [2.805236, 0.26894, 33.432821], [2.81337, 0.270881, 41.395237], [-0.117803, 3.030088, 25.487345], [0.003071, 3.070929, 33.432821], [0.02657, 3.073367, 41.39035], [2.765839, 0.240579, 21.51707], [2.768838, 0.282314, 29.467135], [2.797764, 0.277716, 37.414975], [2.788304, 0.368864, 45.372589], [5.535785, 3.062321, 29.471913], [5.599929, 3.078727, 37.414975], [5.634952, 3.186895, 45.352694]]}}, "run_times": ["r²SCAN relaxation of a strained layer in the DFT code, 4 runs (20 atoms): 39 to 108 s each on 16 vCPUs (AMD EPYC, Intel Xeon).", "r²SCAN bands and permittivity of a strained layer in the DFT code, 2 runs (20 atoms): 101 to 159 s each on 16 vCPUs (Intel Xeon).", "r²SCAN, HSE06, dielectric-dependent hybrid and spin–orbit levels of a strained layer in the DFT code, 2 runs (20 atoms): 262 to 316 s each on 16 vCPUs (AMD EPYC, Intel Xeon).", "r²SCAN relaxation of the superlattice (120 atoms): 1,131 s on 16 vCPUs (Intel Xeon)."]}